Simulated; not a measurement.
{"formula": "Hf2ZrInN", "space_group": "P4/mmm", "property": "relaxed structure and formation energy", "method": {"name": "r²SCAN", "program": "dft", "known_error": "On compounds other than oxides and halides in our tests, it missed measured formation enthalpies by 0.06 eV per atom and volumes by 1.6% on average. Its competing phases and elements may have used any of our builds. Put on one zero, their energies agreed within 0.13 meV per atom in nine of ten, but about one magnetic run in fifty ended in another state."}, "notes": ["A learned potential took the relaxation's first steps, and DFT finished it. No distortion of lower symmetry was looked for, except any that an order of spins or orbitals brings, so the crystal may be unstable against one.", "The values with spin–orbit coupling rest on a further run, with no atom moved. All the others leave it out.", "The hull is built from a list of measured and predicted phases of these elements, in the same method. Most of those were relaxed by a learned potential and then loosely by DFT, which in a few left the potential's cell as it was.", "In our tests the cohesive energies of 22 transition metals missed by 0.4 eV per atom on average, and a compound carries its elements' errors in proportion.", "The states at the Fermi level are averaged over about 0.1 eV.", "Our list of phases has no other structure of this formula, so none was compared."], "structure": {"cell": {"a": 4.356, "c": 4.734}, "sites": [["Hf", "2e", 0, 0.5, 0.5], ["Zr", "1a", 0, 0, 0], ["In", "1c", 0.5, 0.5, 0], ["N", "1b", 0, 0, 0.5]], "relaxed_in": "r²SCAN", "before_relaxation": {"source": "a calculated one from the Alexandria database", "space_group": "P4/mmm", "cell": {"a": 4.381, "c": 4.743}, "sites": [["Hf", "2e", 0, 0.5, 0.5], ["Zr", "1a", 0, 0, 0], ["In", "1c", 0.5, 0.5, 0], ["N", "1b", 0, 0, 0.5]]}}, "values": {"formation_energy_eV_per_atom": -0.883, "energy_above_hull_meV_per_atom": 112, "cohesive_energy_eV_per_atom": 6.0, "band_gap_eV": 0.0, "states_at_fermi_level_per_eV_per_atom": 0.42, "unenhanced_sommerfeld_coefficient_mJ_per_K2_per_mol_of_atoms": 0.99, "density_g_per_cm3": 10.67, "volume_Å3_per_atom": 17.97, "magnetic_order": "none", "formation_energy_with_spin_orbit_eV_per_atom": -0.885, "band_gap_with_spin_orbit_eV": 0.0, "states_at_fermi_level_with_spin_orbit_per_eV_per_atom": 0.44, "dimensions_of_bonding": 3, "is_polar": false, "nearest_neighbours_Å": {"Hf–N": 2.18, "Zr–N": 2.37, "Zr–In": 3.08}, "neighbours": {"Hf": "2 N at 2.18 Å (180° apart), 4 Hf at 3.08 Å, 4 Zr at 3.22 Å and 4 In at 3.22 Å", "Zr": "2 N at 2.37 Å (180° apart), 4 In at 3.08 Å and 8 Hf at 3.22 Å", "In": "4 Zr at 3.08 Å and 8 Hf at 3.22 Å [cuboctahedron]", "N": "4 Hf at 2.18 Å and 2 Zr at 2.37 Å [NHf₄Zr₂ octahedron]"}, "lowest_mixture_of_other_formulas": [{"formula": "Hf3InN", "space_group": "Cmcm", "share_of_atoms": 0.667, "formation_energy_eV_per_atom": -0.962, "structure_is_by_analogy": true}, {"formula": "Zr3InN", "space_group": "Cmcm", "share_of_atoms": 0.333, "formation_energy_eV_per_atom": -1.06, "structure_is_by_analogy": true}], "energy_above_that_mixture_meV_per_atom": 112}, "notes_on_the_results": {"notes": ["The formation energy is relative to hcp Hf, ω-Zr (lower in r²SCAN than its usual form), tetragonal In and N₂ molecules.", "No lower state came from starting with parallel spins."]}, "run_times": {"relaxation_and_ground_state": ["The learned potential PET-MAD, first guess at the structure, which DFT may not use (5 atoms): 18 s on 4 vCPUs (AMD EPYC).", "r²SCAN single point, 5 runs (5 atoms): from 5 s (320 k-points, light settings) to 10 s (896 k-points) on 4 vCPUs (AMD EPYC), summing to 38 s.", "r²SCAN relaxation, 2 runs (5 atoms): 12 s (400 k-points, 6 steps) and 17 s (896 k-points, 4 steps) on 4 vCPUs (AMD EPYC).", "r²SCAN single point with band energies (5 atoms, 490 k-points, bands at 228 k-points): 19 s on 4 vCPUs (Intel Xeon).", "r²SCAN single point with density of states (5 atoms, 216 k-points, 1,728-point k-mesh for the density of states): 12 s on 4 vCPUs (AMD EPYC).", "r²SCAN+SOC single point with density of states (5 atoms, 216 k-points, 1,728-point k-mesh for the density of states): 11 s on 16 vCPUs (AMD EPYC).", "Together these used 11 vCPU-minutes."]}}